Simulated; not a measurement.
{"formula": "Y2CoAuC", "space_group": "P4/mmm", "property": "plasma frequency and Fermi velocity", "method": {"name": "r²SCAN", "program": "The DFT code and BoltzTraP2 26.3.1", "known_error": "In our tests on 28 metals, its plasma frequencies missed the measured ones by 13% in the median and were mostly too high, most of all in the magnets Fe and FeSn, at 1.7 and 2.6 times the measured."}, "notes": ["BoltzTraP2 interpolated the bands from 1810 irreducible k-points. The sums over the Fermi surface are at 300 K, without spin–orbit coupling. The plasma frequency is Drude's, unscreened. All electrons are taken to have one mean free path λ, which isn't calculated. Correlations that make electrons heavier are left out.", "These are the figures of the magnetic order that is given, and can change much with that order.", "The remaining notes are on the crystal's structure and ground state.", "r²SCAN can give a metal moments that are too large, or that the real one lacks, and can choose the wrong order."], "structure": {"cell": {"a": 5.004, "c": 3.631}, "sites": [["Y", "2e", 0, 0.5, 0.5], ["Co", "1a", 0, 0, 0], ["Au", "1c", 0.5, 0.5, 0], ["C", "1b", 0, 0, 0.5]], "relaxed_in": "r²SCAN", "starting_structure": "a calculated one from the Open Quantum Materials Database"}, "values": {"plasma_frequency_eV": 3.41, "rms_fermi_velocity_1e5_m_per_s": 4.48, "resistivity_times_mean_free_path_1e-16_ohm_m2": 19.7, "lowest_plasma_frequency_eV": 3.36, "highest_plasma_frequency_eV": 3.49, "resistivity_times_mean_free_path_along_best_axis_1e-16_ohm_m2": 19.3, "resistivity_times_mean_free_path_along_worst_axis_1e-16_ohm_m2": 20.6}, "ground_state": {"method": "r²SCAN", "program": "dft", "energy_above_hull_meV_per_atom": 0, "magnetic_order": "antiferromagnetic"}, "notes_on_the_results": {"notes": ["The plasma frequency is 3.36 eV in the ab plane and 3.49 along c, with a root mean square of 3.41. On their own k-mesh, these sums have 0.40 states per eV and atom at the Fermi level.", "The resistivity times λ is 19.3 × 10⁻¹⁶ Ω m² in the ab plane and 20.6 along c, with a harmonic mean of 19.7."]}, "run_times": {"this_property": ["r²SCAN single point with band energies, 12 runs (10 atoms, 490 k-points, spin-polarised): from 14 s (bands at 50 k-points) to 40 s (bands at 604 k-points) on 16 vCPUs (AMD EPYC), summing to 5.8 min.", "BoltzTraP2, band interpolation and Boltzmann transport, 5 runs (10 atoms, 10 bands): from 5 s (50 irreducible k-points) to 29 s (1,810 irreducible k-points) on 4 vCPUs (AMD EPYC), summing to 52 s.", "Together these used 97 vCPU-minutes."]}}